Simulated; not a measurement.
{"formula": "LiZr2(AsO4)3", "space_group": "R-3c", "property": "orbital make-up of the electronic states", "method": {"name": "r²SCAN, with Löwdin's projections of the states", "program": "our DFT code", "known_error": "In our tests on 61 crystals, our DFT code and VASP agreed within 0.05 eV on a centre and 1 point on a share nine times in ten, but another choice of orbitals often changes a share by 10 to 60% of itself, and typically moves a centre by 0.1 eV, or by 0.3 for an early metal's d and 0.7 for a metal's p."}, "notes": ["Our DFT code projects the states on free atoms' orbitals, made orthogonal by Löwdin's method, and our own script averages over energy, so counts and shares are approximate.", "A shell's centre is the mean energy of the middle 80% of its filled states, over all its element's atoms, and its marks are the means around their 10% and 90% points. Its count includes its share of the bonds, so a formally empty shell has one too.", "What a shell has below the lowest energy that is counted, as in the 2s bands of N, O and F, is left out, so its count can be short.", "Energies are from the valence-band top, and states are counted down to −12 eV, or −17 for As 4s. A shell may have gaps between its marks, so its centre is a mean and needn't be a level. Weight in a distant band can pull a mark far out, and the centre too.", "The shares of the highest filled and the lowest empty state are means over any states that are degenerate with them. Those within 0.3 eV can differ, since a flatter band nearby can outweigh that state.", "The rest of the states lies in shells that aren't named, such as most elements' outer s, or in no orbital, as between the atoms. Most metals' empty p shells aren't projected on, so their neighbours' counts and shares take in part of that weight.", "The remaining notes are on the crystal's structure and ground state.", "A real form can lie above another if it is made at high pressure or temperature. DFT can also misrank two forms, as r²SCAN puts rutile above anatase, and hcp Co above bcc.", "The gap in r²SCAN is typically 20 to 30% too narrow, by our tests."], "caution": "The crystal's structure or ground state is in some doubt; see the notes after the results.", "structure": {"cell": {"a": 9.205, "c": 22.167}, "sites": [["Li", "6b", 0, 0, 0], ["Zr", "12c", 0, 0, 0.1404], ["As", "18e", 0.2947, 0, 0.25], ["O", "36f", 0.0038, 0.1902, 0.3113], ["O", "36f", 0.0186, 0.1809, 0.9229]], "relaxed_in": "r²SCAN", "starting_structure": "a calculated one from the Materials Project"}, "values": {"filled_shells": {"Zr 4d": {"electrons_per_atom": 1.7, "centre_eV": -3.36, "lower_mark_eV": -6.6, "upper_mark_eV": -1.3}, "As 4s": {"electrons_per_atom": 0.5, "centre_eV": -8.3, "lower_mark_eV": -8.6, "upper_mark_eV": -7.9}, "As 4p": {"electrons_per_atom": 1.1, "centre_eV": -4.63, "lower_mark_eV": -5.4, "upper_mark_eV": -2.5}, "O 2p": {"electrons_per_atom": 5.0, "centre_eV": -2.19, "lower_mark_eV": -5.6, "upper_mark_eV": -0.5}}, "shares_within_0.3_eV_of_the_valence_band_top_percent": {"O 2p": 98, "the rest": 1}, "shares_within_0.3_eV_of_the_conduction_band_bottom_percent": {"Zr 4d": 62, "As 4s": 15, "O 2p": 13, "As 4p": 2, "the rest": 8}, "shares_of_the_highest_filled_state_percent": {"O 2p": 99, "the rest": 1}, "shares_of_the_lowest_empty_state_percent": {"Zr 4d": 61, "As 4s": 17, "O 2p": 14, "As 4p": 1, "the rest": 7}}, "ground_state": {"method": "r²SCAN", "program": "our DFT code", "energy_above_hull_meV_per_atom": 16, "magnetic_order": "none"}, "notes_on_the_results": {"notes": ["The remaining notes are on the crystal's structure and ground state.", "The crystal lies 16 meV per atom above another structure of this formula, one from the Materials Project in space group P2_1/c."]}, "run_times": {"this_property": ["Our DFT code, r²SCAN single point with density of states (36 atoms, 4×4×4 k-mesh, 8×8×8 k-mesh for the density of states): 47 s on 16 vCPUs (AMD EPYC)."]}}